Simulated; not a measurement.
{"material": "Al0.67Sc0.33N with B on 16.7% of the cation sites, stress-free", "wanted": "its permittivity, stiffness and piezoelectric constants", "series": ["Wurtzites with 8 B on cation sites, in a cell of 48 formula units, stress-free: the host changes", "Al0.67Sc0.33N with n B on cation sites, in a cell of 48 formula units, stress-free: the number n changes", "Al0.67Sc0.33N with 8 X on cation sites, in a cell of 48 formula units, stress-free: the element X changes"], "method": "Plane-wave PAW DFT in our DFT code, at 0 K, in a neutral periodic cell of 48 formula units, Al24Sc16B8N48, with a smooth cutoff centred at 570 eV (510 in HSE06). Structures were searched with the learned potential PET-MAD, and relaxed on the forces of r²SCAN+rVV10. The cations are in one fixed quasi-random arrangement. The cell's a and c are relaxed, and it keeps its hexagonal shape. Values in r²SCAN, PBEsol, LDA and HSE06 are each relaxed again in that functional, on its own lattice. Gaps are between the last filled and the first empty level on four k-points that include Γ, after a search for lower electronic states. Optical permittivities and Born charges are by perturbation theory, on k-points that our DFT code refines. The ions' harmonic response, the stiffness and the Berry phases are by finite differences on the k-point (¼, ¼, ¼), and in HSE06 on those four points.", "definitions": "Permittivities are relative and at fixed strain, stiffnesses are at fixed field, and piezoelectric constants are the proper ones. All are those of one domain, with no part from moving walls, hopping defects or a change of phase. Axis 3 is c, from a cation to the anion that it bonds along c, and the tensors are averaged about it. d33f = e33/C33 and e31f = e31 − e33·C13/C33 are a clamped film's, kt² = e33²/(e33² + ε₀·ε33·C33), and the sound speed is the longitudinal one at open circuit. The effective polar frequency is that at which one vibration with all the Born charges' strength would give the ions' part of the permittivity. The shifts are means along axis 3, for a field or a strain along it, and linearity is tested only there. Coordinations are Hoppe's effective ones.", "known_errors": ["Mean errors of r²SCAN+rVV10 against measurements at room temperature, with marks that were set beforehand: undoped wurtzites' stiffness, 5% on 15 values (mark 10%); undoped wurtzites' piezoelectric constants, 17% on 6 values (mark 20%); undoped wurtzites' static permittivity, 8% on 5 values (mark 15%); AlScN's stiffness, 5% on 14 values (mark 10%) and 8% on 6 changes with doping (mark 50%); AlScN's piezoelectric constants e, 10% on 11 values (mark 20%) and 22% on 2 changes with doping (mark 50%); AlScN's piezoelectric constants d, 13% on 7 values (mark 30%); d33 in wurtzite alloys other than AlScN, 57% on 4 values (mark 30%), which misses; their gain in d33, 37% on 6 changes with doping (mark 50%); AlN alloys' coupling, 36% on 7 values (mark 30%) and 65% on 2 changes with doping (mark 50%), which misses; AlN alloys' sound speed, 6% on 5 values (mark 7%) and 20% on 3 changes with doping (mark 50%); AlN alloys' static permittivity, 19% on 8 values (mark 20%); wurtzites' optical permittivity, 12% on 11 values (mark 10%) and 37% on 5 changes with doping (mark 50%), which misses.", "For AlN and its alloys alone, the sizes were off by these amounts: static permittivity −35 to +15% (9 values); constants e −13 to +24% (14 values); constants d −22 to +28% (9 values); coupling −4 to +94% (7 values); stiffness −16 to +14% (19 values); optical permittivity −6 to −3% (3 values).", "Most alloys' measured values are films' or resonators', and laboratories differ by up to about half, so that error may not all be the method's. Strained films, GaN's piezoelectric constants and hosts other than AlN, GaN and ZnO weren't checked against measurements.", "Against denser k-meshes, in three alloys, the semilocal permittivities, stiffnesses and e33 moved by 0.2% at most, and the shears' e by under 2%.", "In 8 polar cells VASP, along our DFT code's patterns of shifts, differed on average by 12.6% in the ions' part of ε33, 1.2% in e33 and 0.3% in C33.", "In 12 nitride alloys, the standard deviation between two or three quasi-random arrangements was 0 to 8% in e33, 1 to 12% in d33f and 0 to 5% in ε33."], "phases": {"wurtzite": {"static_permittivity_33": {"r²SCAN+rVV10": 16.51, "r²SCAN": 16.55, "PBEsol": 18.04, "LDA": 17.72, "HSE06": 16.23}, "static_permittivity_11": {"r²SCAN+rVV10": 11.19, "r²SCAN": 11.32, "PBEsol": 11.74, "LDA": 11.52, "HSE06": 10.78}, "optical_permittivity_33": {"r²SCAN+rVV10": 5.4, "r²SCAN": 5.37, "PBEsol": 5.97, "LDA": 5.93, "HSE06": 5.08}, "optical_permittivity_11": {"r²SCAN+rVV10": 5.3, "r²SCAN": 5.28, "PBEsol": 5.81, "LDA": 5.79, "HSE06": 4.99}, "e33_C_per_m2": {"r²SCAN+rVV10": 2.5, "r²SCAN": 2.37, "PBEsol": 2.71, "LDA": 2.87, "HSE06": 2.49}, "e31_C_per_m2": {"r²SCAN+rVV10": -0.65, "r²SCAN": -0.61, "PBEsol": -0.7, "LDA": -0.74, "HSE06": -0.64}, "e15_C_per_m2": {"r²SCAN+rVV10": -0.18, "r²SCAN": -0.15, "PBEsol": -0.2, "LDA": -0.21, "HSE06": -0.19}, "d33_pm_per_V": {"r²SCAN+rVV10": 21.3, "r²SCAN": 19.4, "PBEsol": 28.4, "LDA": 30.6, "HSE06": 21.1}, "d31_pm_per_V": {"r²SCAN+rVV10": -7.4, "r²SCAN": -6.7, "PBEsol": -10.0, "LDA": -10.7, "HSE06": -7.4}, "d15_pm_per_V": {"r²SCAN+rVV10": -1.8, "r²SCAN": -1.6, "PBEsol": -2.2, "LDA": -2.1, "HSE06": -1.9}, "d33f_pm_per_V": {"r²SCAN+rVV10": 12.19, "r²SCAN": 11.47, "PBEsol": 14.79, "LDA": 15.34, "HSE06": 12.14}, "e31f_C_per_m2": {"r²SCAN+rVV10": -2.18, "r²SCAN": -2.0, "PBEsol": -2.55, "LDA": -2.79, "HSE06": -2.16}, "thickness_coupling_kt2_percent": {"r²SCAN+rVV10": 17.2, "r²SCAN": 15.7, "PBEsol": 20.0, "LDA": 21.9, "HSE06": 17.4}, "C33_GPa": {"r²SCAN+rVV10": 205, "r²SCAN": 207, "PBEsol": 183, "LDA": 187, "HSE06": 205}, "C11_GPa": {"r²SCAN+rVV10": 292, "r²SCAN": 289, "PBEsol": 277, "LDA": 291, "HSE06": 295}, "C12_GPa": {"r²SCAN+rVV10": 154, "r²SCAN": 150, "PBEsol": 149, "LDA": 159, "HSE06": 152}, "C13_GPa": {"r²SCAN+rVV10": 125, "r²SCAN": 121, "PBEsol": 125, "LDA": 134, "HSE06": 125}, "C44_GPa": {"r²SCAN+rVV10": 97, "r²SCAN": 96, "PBEsol": 92, "LDA": 97, "HSE06": 100}, "sound_speed_along_c_km_per_s": {"r²SCAN+rVV10": 8.56, "r²SCAN": 8.53, "PBEsol": 8.22, "LDA": 8.3, "HSE06": 8.56}, "gap_eV": {"r²SCAN+rVV10": 2.53, "r²SCAN": 2.51, "PBEsol": 2.22, "LDA": 2.2, "HSE06": 3.44}, "lattice_constants_A": {"r²SCAN+rVV10": [3.218, 4.843], "r²SCAN": [3.221, 4.864], "PBEsol": [3.222, 4.819], "LDA": [3.199, 4.766], "HSE06": [3.219, 4.843]}, "what_explains_them_in_r²SCAN+rVV10": {"c_over_a": 1.505, "mean_u": 0.4084, "least_and_most_buckling_of_a_column_A": [-0.1, 0.75], "volume_per_cation_site_A3": 21.72, "density_g_per_cm3": 3.386, "by_element": {"Al": {"coordination": 4.0, "bond_A": 1.898, "bader_charge_e": 2.49, "born_charge_11_33_e": [2.64, 2.8], "shift_against_N_pm_per_MV_per_cm": 0.34, "shift_against_N_pm_per_percent_of_strain": 1.23}, "Sc": {"coordination": 4.1, "bond_A": 2.094, "bader_charge_e": 1.89, "born_charge_11_33_e": [3.17, 3.4], "shift_against_N_pm_per_MV_per_cm": 0.66, "shift_against_N_pm_per_percent_of_strain": 1.95}, "B": {"coordination": 3.1, "bond_A": 1.538, "bader_charge_e": 2.23, "born_charge_11_33_e": [2.49, 2.2], "shift_against_N_pm_per_MV_per_cm": 0.24, "shift_against_N_pm_per_percent_of_strain": 0.14}, "N": {"coordination": 2.8, "bond_A": 1.782, "bader_charge_e": -2.25, "born_charge_11_33_e": [-2.79, -2.9]}}, "largest_shear_stress_that_the_held_shape_leaves_GPa": 2.1, "effective_polar_frequency_11_33_per_cm": [582, 434], "ions'_part_of_the_permittivity_33": {"linear": 11.11, "between fields of ±1 MV/cm": 11.08}, "with_the_ions_clamped": {"e33_C_per_m2": -0.44, "C33_GPa": 389}, "ions'_part_of_e33_C_per_m2": {"linear": 2.94, "between strains of ±0.5%": 2.94}}}}, "changes": {"from": "AlN with Sc on 33.3% of the cation sites, stress-free", "the wurtzite phase's static permittivity along c": {"r²SCAN+rVV10": 3.58, "r²SCAN": 3.66, "PBEsol": 4.13, "LDA": 3.96, "HSE06": 3.45, "methods_agree_on_the_sign": "yes"}, "the wurtzite phase's e33, in C/m²": {"r²SCAN+rVV10": -0.02, "r²SCAN": -0.04, "PBEsol": 0.02, "LDA": 0.02, "HSE06": -0.04, "methods_agree_on_the_sign": "no"}, "the wurtzite phase's d33 with its plane clamped, in pm/V": {"r²SCAN+rVV10": 0.13, "r²SCAN": 0.15, "PBEsol": 0.27, "LDA": 0.05, "HSE06": -0.03, "methods_agree_on_the_sign": "too close to tell"}, "the wurtzite phase's thickness coupling kt², in %": {"r²SCAN+rVV10": -3.8, "r²SCAN": -3.6, "PBEsol": -4.0, "LDA": -4.5, "HSE06": -4.0, "methods_agree_on_the_sign": "yes"}, "the wurtzite phase's C33, in GPa": {"r²SCAN+rVV10": -4, "r²SCAN": -6, "PBEsol": -2, "LDA": 0, "HSE06": -3, "methods_agree_on_the_sign": "too close to tell"}}, "r²SCAN+rVV10_structure_of_the_wurtzite_phase": {"cell_A": [[9.654, 0.0, 0.0], [0.0, 11.148, 0.0], [0.0, 0.0, 9.687]], "fractional_positions": {"Al": "0.0003 0.0161 0.0013; 0.1726 0.2464 0.0094; 0.0046 0.1712 0.2598; 0.9939 0.0235 0.5114; 0.9902 0.1914 0.7538; 0.1571 0.9278 0.2574; 0.9855 0.4948 0.5211; 0.9969 0.6646 0.7268; 0.1641 0.9285 0.7541; 0.3392 0.1677 0.2755; 0.5142 0.4113 0.2560; 0.5174 0.2514 0.5038; 0.3434 0.5001 0.0212; 0.5120 0.7368 0.9979; 0.5284 0.9160 0.2668; 0.5281 0.7403 0.5208; 0.5151 0.9012 0.7464; 0.8272 0.2484 0.9984; 0.6763 0.1651 0.2688; 0.8288 0.2659 0.5095; 0.6723 0.1624 0.7351; 0.8441 0.9243 0.2720; 0.6818 0.4975 0.5179; 0.8433 0.9183 0.7364", "Sc": "0.1540 0.4210 0.2231; 0.9999 0.4880 0.9416; 0.1554 0.7554 0.9981; 0.1374 0.7569 0.4860; 0.3454 0.0012 0.9963; 0.5043 0.2543 0.9897; 0.3500 0.9882 0.4874; 0.3217 0.1732 0.7098; 0.4978 0.4270 0.7420; 0.3439 0.6826 0.2463; 0.3256 0.4911 0.4732; 0.3233 0.6626 0.7424; 0.6802 0.9949 0.9997; 0.8362 0.4252 0.2355; 0.8315 0.7463 0.9773; 0.6992 0.6658 0.2576", "B": "0.1029 0.2849 0.5173; 0.1588 0.4206 0.7008; 0.9961 0.6857 0.2110; 0.6879 0.9584 0.5254; 0.7774 0.4027 0.7821; 0.6502 0.4990 0.0008; 0.8154 0.6945 0.5603; 0.6690 0.6495 0.7749", "N": "0.9982 0.0107 0.2004; 0.1745 0.2300 0.2023; 0.0039 0.1918 0.4602; 0.1301 0.4005 0.4449; 0.0041 0.0233 0.7021; 0.1345 0.2848 0.6689; 0.0009 0.1843 0.9453; 0.1828 0.4124 0.9998; 0.9871 0.5537 0.1934; 0.1361 0.7529 0.2265; 0.9561 0.6600 0.5229; 0.1439 0.9351 0.4488; 0.0336 0.4930 0.7157; 0.1525 0.7670 0.7080; 0.9998 0.6637 0.9199; 0.1593 0.9341 0.9506; 0.3470 0.9899 0.2316; 0.5060 0.2456 0.2108; 0.3535 0.1696 0.4699; 0.5221 0.4194 0.4583; 0.3446 0.9808 0.7051; 0.5133 0.2507 0.7026; 0.3237 0.1736 0.9300; 0.5097 0.4379 0.9564; 0.3480 0.4977 0.2296; 0.5300 0.7606 0.1939; 0.3474 0.6832 0.4681; 0.5552 0.9034 0.4657; 0.2968 0.4767 0.6905; 0.5323 0.7189 0.7146; 0.3392 0.6627 0.9750; 0.5153 0.8943 0.9371; 0.6804 0.0030 0.2111; 0.8395 0.2429 0.1918; 0.6796 0.1809 0.4577; 0.8325 0.4222 0.4479; 0.6749 0.9917 0.6802; 0.8212 0.2805 0.7092; 0.6783 0.1628 0.9297; 0.7869 0.4118 0.9355; 0.6562 0.4986 0.1655; 0.8710 0.7643 0.1974; 0.6933 0.6613 0.4743; 0.8267 0.9437 0.4668; 0.6986 0.5030 0.7110; 0.8051 0.7330 0.7114; 0.6594 0.6339 0.9358; 0.8571 0.9230 0.9283"}}, "run_times": ["one phase's search with PET-MAD, and its r²SCAN+rVV10 relaxations in our DFT code, 2 runs (96 atoms): 191 to 359 s each on 8 vCPUs (AMD EPYC).", "r²SCAN+rVV10 relaxations and responses to fields and strains, for 1 phase, in our DFT code (96 atoms): 805 s on 16 vCPUs (AMD EPYC).", "the phases relaxed again in r²SCAN, in our DFT code, with steps from PET-MAD (96 atoms): 51 s on 8 vCPUs (AMD EPYC).", "r²SCAN relaxations and responses to fields and strains, for 1 phase, in our DFT code (96 atoms): 609 s on 16 vCPUs (AMD EPYC).", "the phases relaxed again in PBEsol, in our DFT code, with steps from PET-MAD (96 atoms): 52 s on 8 vCPUs (AMD EPYC).", "PBEsol relaxations and responses to fields and strains, for 1 phase, in our DFT code (96 atoms): 403 s on 16 vCPUs (AMD EPYC).", "the phases relaxed again in LDA, in our DFT code, with steps from PET-MAD (96 atoms): 45 s on 8 vCPUs (AMD EPYC).", "LDA relaxations and responses to fields and strains, for 1 phase, in our DFT code (96 atoms): 295 s on 16 vCPUs (AMD EPYC).", "HSE06 relaxations and responses to fields and strains, for 1 phase, in our DFT code (96 atoms): 151 s on one H200."]}